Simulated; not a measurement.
{"formula": "C8H13CuN5O7", "space_group": "P-1", "property": "magnetic ground state among collinear orders", "method": {"name": "r²SCAN+rVV10", "program": "dft", "known_error": "On insulators without a U in our tests, it told rightly whether a magnet has a net moment or is an antiferromagnet in 124 of 135, missed measured ordered moments by 0.4 μB on average, and gave an order to 9 of 22 that really have none. Its competing phases and elements may have used any of our builds. Put on one zero, their energies agreed within 0.13 meV per atom in nine of ten, but about one magnetic run in fifty ended in another state."}, "notes": ["The moments are spins alone, and a site's is that within a sphere whose radius is about 0.4 of its atom's shortest bond.", "A label such as O3 counts that element's sites, in the structure's order.", "r²SCAN binds monovalent Cu in oxides too weakly against divalent Cu and the metal, by about 0.1 eV for each Cu atom in our test against measurement. So it makes Cu₂O unstable against CuO and Cu, though the real one is stable.", "This is the lowest state found from 17 collinear starts.", "Without a U, the gap in r²SCAN+rVV10 of a compound with moments on an open d shell can be several times too narrow."], "caution": "Some of these results are doubtful; see the notes after them.", "values": {"magnetic_order": "ferromagnetic", "kind_of_order_is_decided_in_this_method": false, "net_moment_μB_per_formula_unit": 1.0, "magnetisation_T": 0.039, "site_moments_μB": {"Cu": 0.7, "O3": 0.06, "O5": 0.05, "N4": 0.04}}, "structure": {"cell": {"a": 6.631, "b": 7.449, "c": 12.976, "alpha": 86.04, "beta": 80.95, "gamma": 72.18}, "sites": [["Cu", "2i", 0.2526, 0.1233, 0.33], ["C", "2i", 0.2322, 0.3618, 0.1343], ["C", "2i", 0.241, 0.1277, 0.9151], ["C", "2i", 0.2496, 0.0808, 0.1002], ["C", "2i", 0.2485, 0.4486, 0.441], ["C", "2i", 0.251, 0.9366, 0.9159], ["C", "2i", 0.2611, 0.8318, 0.0079], ["C", "2i", 0.2667, 0.1398, 0.5508], ["C", "2i", 0.3136, 0.3265, 0.5351], ["O", "2i", 0.112, 0.777, 0.6407], ["O", "2i", 0.1866, 0.6239, 0.4513], ["O", "2i", 0.2615, 0.0462, 0.4736], ["O", "2i", 0.2428, 0.0769, 0.6424], ["O", "2i", 0.2685, 0.3751, 0.3526], ["O", "2i", 0.3045, 0.8537, 0.3031], ["O", "2i", 0.3456, 0.5717, 0.781], ["N", "2i", 0.2297, 0.3725, 0.033], ["N", "2i", 0.2322, 0.2425, 0.8331], ["N", "2i", 0.24, 0.1931, 0.0113], ["N", "2i", 0.2459, 0.1896, 0.1797], ["N", "2i", 0.2607, 0.8998, 0.1015], ["H", "2i", 0.1457, 0.7278, 0.5694], ["H", "2i", 0.1631, 0.8901, 0.637], ["H", "2i", 0.2213, 0.4826, 0.1785], ["H", "2i", 0.2514, 0.4078, 0.6059], ["H", "2i", 0.2642, 0.3689, 0.8337], ["H", "2i", 0.2443, 0.1865, 0.7615], ["H", "2i", 0.2366, 0.7783, 0.3547], ["H", "2i", 0.257, 0.8699, 0.8437], ["H", "2i", 0.2798, 0.8341, 0.2319], ["H", "2i", 0.2714, 0.6838, 0.0061], ["H", "2i", 0.2532, 0.6414, 0.7296], ["H", "2i", 0.489, 0.2896, 0.5266], ["H", "2i", 0.4884, 0.5571, 0.7444]], "relaxed_in": "r²SCAN+rVV10", "starting_structure": "a measured one from the Crystallography Open Database"}, "ground_state": {"method": "r²SCAN+rVV10", "program": "dft", "energy_above_hull_meV_per_atom": 154}, "notes_on_the_results": {"notes": ["The lowest orders that were compared lie within 1 meV per magnetic atom of each other, so in this method the crystal would order only below about 10 K, if at all, unless other pairs of spins couple more strongly.", "Its volume ends 6% smaller than in the measured structure from which it began. The calculation leaves out thermal and zero-point expansion.", "The magnetic order is undecided, since the lowest states are too close to rank with confidence. One of them has opposed spins and no net moment, and the values are for another."]}}